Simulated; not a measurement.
{"formula": "Hf2CoAs", "space_group": "P2_1/m", "property": "relaxed structure and formation energy", "method": {"name": "r²SCAN", "program": "dft", "known_error": "On magnetic metals in our tests, it missed measured formation enthalpies by 0.08 eV per atom and volumes by 2% on average. Its competing phases and elements may have used any of our builds. Put on one zero, their energies agreed within 0.13 meV per atom in nine of ten, but about one magnetic run in fifty ended in another state."}, "notes": ["A learned potential took the relaxation's first steps, and DFT finished it. No distortion of lower symmetry was looked for, except any that an order of spins or orbitals brings, so the crystal may be unstable against one.", "The values with spin–orbit coupling rest on a further run, with no atom moved and the spins started along c. All the others leave it out.", "The hull is built from a list of measured and predicted phases of these elements, in the same method. Most of those were relaxed by a learned potential and then loosely by DFT, which in a few left the potential's cell as it was.", "In our tests the cohesive energies of 22 transition metals missed by 0.4 eV per atom on average, and a compound carries its elements' errors in proportion.", "The states at the Fermi level are averaged over about 0.1 eV.", "A label such as Hf1 counts that element's sites, in the structure's order.", "Our list of phases has no other structure of this formula, so none was compared.", "r²SCAN puts the magnetic metals Cr, Fe and Co too low in energy beside many of their compounds, so one that has been made can seem unstable, most of all where that element is among its competing phases. In our tests, the formation energies of CoSb, Co₂P, Zr₂Co, HfCo₂, FeGe, FeSi and Cr₃Si lay about 0.1 to 0.2 eV per atom above measured ones, but those of Pt's alloys with Cr or Fe (CrPt₃, FePt, FePt₃ and Fe₃Pt) lay about as far below."], "caution": "Some of these results are doubtful; see the notes after them.", "structure": {"cell": {"a": 5.272, "b": 3.653, "c": 7.504, "beta": 108.63}, "sites": [["Hf", "2e", 0.1895, 0.25, 0.4128], ["Hf", "2e", 0.7379, 0.25, 0.9412], ["Co", "2e", 0.1269, 0.25, 0.7897], ["As", "2e", 0.6258, 0.25, 0.291]], "relaxed_in": "r²SCAN", "before_relaxation": {"source": "a calculated one, made by putting other elements into a structure from the Materials Project or the Crystallography Open Database and relaxing it with the learned potential PET-OMat", "space_group": "P2_1/m", "cell": {"a": 5.309, "b": 3.689, "c": 7.488, "beta": 109.05}, "sites": [["Hf", "2e", 0.1836, 0.25, 0.4078], ["Hf", "2e", 0.741, 0.25, 0.9453], ["Co", "2e", 0.1311, 0.25, 0.7906], ["As", "2e", 0.6235, 0.25, 0.2924]]}}, "values": {"formation_energy_eV_per_atom": -0.759, "energy_above_hull_meV_per_atom": 23, "cohesive_energy_eV_per_atom": 5.84, "band_gap_eV": 0.0, "states_at_fermi_level_per_eV_per_atom": 0.51, "unenhanced_sommerfeld_coefficient_mJ_per_K2_per_mol_of_atoms": 1.21, "density_g_per_cm3": 11.91, "volume_Å3_per_atom": 17.12, "magnetic_order": "antiferromagnetic", "kind_of_order_is_decided_in_this_method": true, "net_moment_μB_per_formula_unit": 0.0, "formation_energy_with_spin_orbit_eV_per_atom": -0.761, "band_gap_with_spin_orbit_eV": 0.0, "states_at_fermi_level_with_spin_orbit_per_eV_per_atom": 0.52, "dimensions_of_bonding": 3, "is_polar": false, "nearest_neighbours_Å": {"Co–As": 2.43, "Hf–Co": 2.61}, "neighbours": {"Hf1": "3 Co (2 at 2.61 and 1 at 2.95 Å), 4 As (1 at 2.73, 2 at 2.80 and 1 at 2.82 Å) and 9 Hf at 3.27 to 3.65 Å", "Hf2": "4 Co (1 at 2.64, 2 at 2.65 and 1 at 3.05 Å), 3 As (2 at 2.81 and 1 at 2.87 Å) and 9 Hf at 3.19 to 3.65 Å", "Co": "2 As at 2.43 Å and 7 Hf at 2.61 to 3.05 Å", "As": "2 Co at 2.43 Å (97° apart) and 7 Hf at 2.73 to 2.87 Å"}, "shortest_distances_of_other_pairs_Å": {"Co–Co": 3.65}, "lowest_mixture_of_other_formulas": [{"formula": "Hf5CoAs3", "space_group": "Pnma", "share_of_atoms": 0.562, "formation_energy_eV_per_atom": -0.935, "structure_is_from": "the Materials Project"}, {"formula": "HfCo", "space_group": "Pm-3m", "share_of_atoms": 0.25, "formation_energy_eV_per_atom": -0.412, "structure_is_from": "the Materials Project"}, {"formula": "HfCoAs", "space_group": "F-43m", "share_of_atoms": 0.188, "formation_energy_eV_per_atom": -0.818, "structure_is_from": "Alexandria"}], "energy_above_that_mixture_meV_per_atom": 23}, "notes_on_the_results": {"notes": ["Through its 4 As, Hf1 shares edges with 5 Hf, and corners with 14 Hf (Hf–As–Hf 74 to 156°). Through its 3 As, Hf2 shares edges with 3 Hf, and corners with 12 Hf (Hf–As–Hf 74 to 156°). That count leaves out Co.", "The formation energy is relative to hcp Hf, ferromagnetic fcc Co (lower in r²SCAN than its usual form) and black As (not its usual form).", "The relaxed crystal is itself among the listed phases, one built by analogy.", "DFT often gives a metal weak moments that the real one lacks, so this one's may not be real."]}, "run_times": {"relaxation_and_ground_state": ["r²SCAN single point, 10 runs (8 atoms): from 15 s (288 k-points, light settings) to 57 s (240 k-points, spin-polarised, light settings) on 4 vCPUs (AMD EPYC), summing to 4.0 min.", "r²SCAN single point, 13 runs: from 15 s (8 atoms, 630 k-points) to 98 s (16 atoms, 384 k-points, spin-polarised) on 16 vCPUs (AMD EPYC), summing to 7.1 min.", "r²SCAN relaxation, 3 runs: from 13 s (8 atoms, 270 k-points, 5 steps) to 78 s (16 atoms, 144 k-points, spin-polarised, 6 steps) on 16 vCPUs (AMD EPYC), summing to 1.8 min.", "r²SCAN single point with band energies (16 atoms, 384 k-points, bands at 404 k-points, spin-polarised): 3.5 min on 16 vCPUs (AMD EPYC).", "r²SCAN single point with density of states (16 atoms, 80 k-points, 640-point k-mesh for the density of states, spin-polarised): 81 s on 16 vCPUs (AMD EPYC).", "r²SCAN+SOC single point with density of states (16 atoms, 80 k-points, 640-point k-mesh for the density of states): 6.9 min on 16 vCPUs (AMD EPYC).", "Together these used 5.8 vCPU-hours."]}}